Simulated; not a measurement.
{"material": "amorphous Si₂N₂O", "defect": "interstitial F", "method": "These results are calculated by density functional theory, in the hybrid HSE06 unless a key names another functional. The film is modelled by 6 periodic cells, with no surface, which were chosen from 32 for a low energy, a wide gap and few dangling bonds. First the learned potential PET-MAD-S 1.6 quenched 1 from the melt at about 60 K/ps, with springs to keep hot anions from pairing; learned NEP potentials quenched 5 from the melt at about 4 K/ps and a chosen density, with springs against gas molecules, and the learned PET-MAD-S 1.6 annealed those. r²SCAN then aged each by keeping whichever of over 100 local disturbances lowered it, and r²SCAN+rVV10 relaxed it to zero stress. Plain r²SCAN then relaxed its atoms once more. Each site is a random hollow of a cell. The film only relaxes about the defect, and isn't melted or annealed with it, so an impurity that was there during growth may be bonded otherwise. The search can move the defect by a bond or more, and to another place at each charge. Our plane-wave PAW DFT code relaxed each charge at fixed volume and spin, first in r²SCAN (500 eV) from distorted starts and from the neighbouring charges' structures, and then in HSE06 (450 eV) from the best of those, at the k-point (¼, ¼, ¼), with Γ too for the band edges. Spin–orbit coupling and zero-point motion are left out. Charged cells have Kumagai and Oba's correction, and vertical levels that of Gake et al., both in our own code, with the film's dielectric constants from perturbation theory in r²SCAN, at Γ in one to three of its cells.", "known_error": "In our tests, mostly on vacancies, H and main-group guests in oxides and nitrides, a site's thermodynamic level in HSE06 moved by 0.05 eV in VASP at the same structures (root mean square), by 0.2 in a cell four times as large, and by 0.2 with 60% more starts, which moved a mean of six sites by 0.1. Most hardly moved, and a few by 1 eV or more. Those starts moved HSE06's vertical levels by 0.4 eV, and formation energies in both HSE06 and r²SCAN by 0.2, apart from two sites in Si₃N₄. Where we compared them, HSE06's gaps of such cells lay from about 1.5 eV under measured ones (SiO₂ and AlN) to about 1 over (Nb₂O₅), so whether a level near an edge is in a real film's gap isn't settled.", "check_against_measurements": "We found no measured level of an identified defect in an amorphous nitride. In HSE06, eleven vertical levels in amorphous oxides were 0.9 eV from measured absorption, photoemission and detrapping energies (root mean square), which misses our bar of 0.6, though an absorption also has the attraction that these leave out. The error in a change was 1.2 eV, against 2.1 for predicting none. HSE06's thermodynamic levels in two silicate glasses failed against redox potentials in melts: under 80% of pairs were in order, and changes were worse than predicting none. A melt compensates each charge and these cells don't, and the errors follow the defect's charge, by about 1 eV for each unit.", "definitions": "A level is the Fermi level at which two relaxed charges are equal in energy, whatever barrier lies between them. A vertical level keeps the atoms of its first charge, and has no attraction between electron and hole. Each method's edges are its own highest filled and lowest empty levels of the same cell with nothing added. They can be tail states, and they and the film's own traps can lie on the miscoordinated atoms that a fast quench leaves. U is the level at which a charge gains an electron less that at which it loses one. It is given only at sites where every carrier is on or beside the defect, so its mean needn't be the difference of the mean levels. A carrier counts as spread if under about half of it lies in a sphere of 15 atoms' volume. So small a cell can't hold a shallow, hydrogen-like state. A state with no unpaired electron is spin-restricted. Each method has its own state of each charge, which is the lowest that it found, except that one with a spread carrier has to be 0.7 eV lower to count, and one with a carrier trapped elsewhere 0.5 eV. Charges that weren't tried can be lower, as the film itself can trap further carriers. A bond is any contact within 0.45 Å of the covalent radii's sum that no third atom bridges at over 80°. Formation energies have the Fermi level at the method's own valence edge, and exchange atoms with F₂ molecules. They leave out what the glass itself gained, where undoing the defect shows a gain. An atom's spin or share is that in its Voronoi cell.", "charges_tried": ["0", "−1"], "site": "1 of 6", "place_angstrom": [10.76, 5.29, 9.77], "the_host_cells_atoms_by_number_of_bonds_in_r2scan": {"N": {"3": 44}, "O": {"2": 22}, "Si": {"4": 44}}, "structure_before_relaxing_made_from_the_r2scan_host": {"lattice_angstrom": [[11.022, -0.137, 0.061], [-0.137, 10.921, 0.035], [0.061, 0.035, 10.791]], "positions_angstrom": {"N1": [3.45, 0.89, 3.95], "N2": [7.99, 3.3, 9.17], "N3": [1.53, 9.65, 4.34], "N4": [6.12, 5.06, 7.89], "N5": [3.49, 0.44, 9.02], "N6": [10.26, 2.83, 3.14], "N7": [5.55, 7.4, 6.23], "N8": [6.37, 1.04, 4.39], "N9": [5.03, 4.61, 10.49], "N10": [3.64, 9.05, 10.58], "N11": [4.93, 0.68, 6.58], "N12": [4.88, 2.7, 8.5], "N13": [4.54, 2.79, 2.05], "N14": [6.62, 2.12, 0.44], "N15": [1.38, 8.79, 1.58], "N16": [0.16, 9.2, 6.72], "N17": [6.08, 4.74, 2.17], "N18": [4.64, 6.94, 9.14], "N19": [0.5, 1.02, 10.42], "N20": [4.67, 9.4, 4.94], "N21": [1.73, 7.89, 9.53], "N22": [10.86, 1.03, 7.78], "N23": [0.22, 6.28, 5.93], "N24": [6.95, 2.76, 6.6], "N25": [2.53, 2.38, 7.16], "N26": [7.3, 9.43, 4.46], "N27": [10.36, 9.59, 9.31], "N28": [8.84, 5.11, 7.34], "N29": [10.56, 7.89, 3.03], "N30": [3.05, 0.75, 0.91], "N31": [2.53, 7.8, 6.18], "N32": [8.3, 6.75, 2.13], "N33": [10.37, 7.36, 0.24], "N34": [9.1, 0.98, 10.05], "N35": [9.21, 7.87, 5.26], "N36": [0.75, 1.43, 5.12], "N37": [8.6, 5.72, 10.04], "N38": [2.05, 6.96, 3.7], "N39": [0.64, 3.85, 7.04], "N40": [9.26, 0.19, 4.24], "N41": [9.79, 4.44, 0.94], "N42": [3.1, 6.57, 0.95], "N43": [4.09, 9.12, 7.78], "N44": [10.11, 7.2, 8.21], "O45": [8.88, 10.09, 6.84], "O46": [9.87, 9.85, 1.2], "O47": [10.54, 3.34, 9.5], "O48": [2.37, 10.61, 6.56], "O49": [6.84, 0.93, 8.58], "O50": [6.06, 7.17, 3.55], "O51": [3.49, 4.93, 3.18], "O52": [5.25, 3.57, 4.64], "O53": [3.29, 4.76, 8.22], "O54": [2.64, 5.07, 5.75], "O55": [0.96, 5.16, 2.22], "O56": [7.74, 3.3, 3.99], "O57": [2.48, 2.73, 9.91], "O58": [1.22, 2.88, 1.32], "O59": [0.76, 0.7, 2.84], "O60": [7.61, 0.08, 2.02], "O61": [5.17, 0.2, 2.26], "O62": [9.73, 3.52, 5.61], "O63": [5.55, 10.76, 10.72], "O64": [5.86, 6.99, 0.84], "O65": [9.43, 5.41, 3.97], "O66": [7.38, 7.38, 8.23], "Si67": [5.92, 6.76, 7.84], "Si68": [9.25, 3.81, 4.11], "Si69": [10.39, 4.69, 6.56], "Si70": [5.65, 3.52, 0.91], "Si71": [5.9, 1.73, 7.52], "Si72": [6.59, 2.67, 4.93], "Si73": [6.59, 6.4, 2.18], "Si74": [6.31, 0.56, 1.16], "Si75": [4.82, 4.06, 3.15], "Si76": [1.79, 0.45, 4.12], "Si77": [10.37, 7.54, 6.53], "Si78": [-0.01, 8.1, 9.4], "Si79": [3.89, 10.71, 10.58], "Si80": [7.62, 0.06, 3.66], "Si81": [3.29, 2.1, 8.67], "Si82": [8.79, 9.6, 5.28], "Si83": [3.92, 1.23, 2.32], "Si84": [9.26, 6.14, 0.75], "Si85": [4.81, 4.37, 8.78], "Si86": [4.87, 0.24, 4.88], "Si87": [9.22, 4.12, 10.12], "Si88": [6.03, 8.3, 4.73], "Si89": [10.08, 10.69, 10.61], "Si90": [1.87, 6.44, 5.35], "Si91": [4.15, 8.36, 6.25], "Si92": [1.65, 9.28, 5.99], "Si93": [9.28, 7.0, 3.66], "Si94": [0.86, 2.12, 6.69], "Si95": [7.5, 4.04, 7.65], "Si96": [10.61, 1.26, 3.86], "Si97": [2.34, 4.12, 7.06], "Si98": [3.67, 10.72, 7.55], "Si99": [4.69, 6.29, 10.82], "Si100": [10.53, 1.73, 9.34], "Si101": [10.69, 8.48, 1.47], "Si102": [2.33, 8.04, 0.41], "Si103": [8.66, 6.42, 8.5], "Si104": [7.6, 1.76, 9.76], "Si105": [0.05, 3.86, 1.82], "Si106": [10.28, 10.24, 7.7], "Si107": [1.23, 8.39, 3.25], "Si108": [1.76, 1.75, 0.3], "Si109": [2.42, 5.86, 2.42], "Si110": [3.47, 8.23, 9.07], "F111": [10.76, 5.29, 9.77]}}, "gap_in_hse06_ev": 5.14, "gap_in_r2scan_ev": 4.16, "levels": [{"charges": "0/−1", "above_valence_edge_in_hse06_ev": 1.31, "below_conduction_edge_in_hse06_ev": 3.82, "above_valence_edge_in_r2scan_ev": 0.77, "notes_on_hse06": ["Here a carrier lies mainly on the film's atoms beyond the defect's first neighbours at charge 0, in a trap that the film has anyway or that the defect made."]}], "states_in_hse06": [{"charge": "0", "unpaired_electrons": 1, "carriers": "some trapped elsewhere in the film", "lowest_of_the_charges_tried_at_fermi_levels": "below 1.31 eV", "formation_energy_in_hse06_ev": -1.3, "formation_energy_in_r2scan_ev": -1.63, "bonds_of_the_added_F": "Si at 1.61 Å", "atoms_with_most_spin": [{"atom": "N27", "spin": 0.75, "from_the_added_atom_angstrom": 4.3, "bonds": "Si at 1.72, Si at 1.72 Å"}, {"atom": "N19", "spin": 0.11, "from_the_added_atom_angstrom": 4.9, "bonds": "Si at 1.69, Si at 1.72, Si at 1.74 Å"}], "other_minima": [{"uncorrected_energy_over_this_in_hse06_ev": 0.5, "unpaired_electrons": 1}], "unpaired_electrons_tried_in_either_method": [1], "starts": {"HSE06": 2, "r²SCAN": 15}, "largest_force_ev_per_angstrom": 0.016, "relaxed_positions_of_atoms_that_moved_over_0.15_angstrom": {"N33": [10.47, 7.19, 0.28], "N44": [10.07, 7.35, 8.25], "O46": [9.79, 9.72, 1.14], "O58": [1.12, 2.77, 1.26], "Si78": [0.27, 7.26, 9.44], "F111": [11.55, 5.54, 9.32]}}, {"charge": "−1", "unpaired_electrons": 0, "lowest_of_the_charges_tried_at_fermi_levels": "above 1.31 eV", "formation_energy_in_hse06_ev": 0.02, "formation_energy_in_r2scan_ev": -0.86, "correction_included_in_hse06_ev": 0.22, "bonds_of_the_added_F": "Si at 1.68 Å", "unpaired_electrons_tried_in_either_method": [0], "starts": {"HSE06": 1, "r²SCAN": 13}, "largest_force_ev_per_angstrom": 0.031, "relaxed_positions_of_atoms_that_moved_over_0.15_angstrom": {"N2": [8.27, 3.32, 9.08], "N19": [0.56, 0.82, 10.45], "N44": [9.99, 7.33, 8.16], "O47": [10.73, 3.06, 9.74], "Si87": [9.61, 4.27, 9.94], "Si100": [10.59, 1.56, 9.39], "Si104": [7.74, 1.85, 9.75], "F111": [10.78, 5.21, 9.19]}}]}